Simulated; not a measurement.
{"formula": "TiGeSe6", "space_group": "C2/m", "property": "electric field gradients and quadrupole couplings", "method": {"name": "r²SCAN+rVV10", "program": "dft", "known_error": "In our tests on 74 crystals, 83 quadrupole couplings of various elements lay typically 10% from the measured ones, and within 25% four times in five, though small ones can be far off."}, "notes": ["The gradients are for atoms at rest. Vzz is the tensor's principal value of largest size. A coupling is the size of eQVzz/h, for the isotope's tabulated quadrupole moment Q (Stone, IAEA, INDC(NDS)-0833, 2021). A site's number counts its element's sites in the structure's order."], "caution": "The crystal's structure or ground state is in some doubt; see the notes after the results.", "structure": {"cell": {"a": 13.291, "b": 3.571, "c": 16.373, "beta": 104.65}, "sites": [["Ti", "4i", 0.2408, 0, 0.2523], ["Ge", "4i", 0.2143, 0, 0.4056], ["Se", "4i", 0.1031, 0, 0.1057], ["Se", "4i", 0.1214, 0, 0.6683], ["Se", "4i", 0.1681, 0, 0.8185], ["Se", "4i", 0.3431, 0, 0.9814], ["Se", "4i", 0.374, 0, 0.5334], ["Se", "4i", 0.4056, 0, 0.7574]], "relaxed_in": "r²SCAN+rVV10", "starting_structure": "a guess, made by putting other elements into another crystal's structure, and relaxing or resizing it with learned potentials"}, "values": {"sites": {"Ti": {"Vzz_1e21_V_per_m2": -2.71, "asymmetry": 0.16, "Vzz_axis": "at 61° to its shortest bond (to Se)", "isotope": "49Ti", "quadrupole_coupling_size_MHz": 16.2, "highest_NQR_line_MHz": 3.46}, "Ge": {"Vzz_1e21_V_per_m2": -12.7, "asymmetry": 0.28, "isotope": "73Ge", "quadrupole_coupling_size_MHz": 60.2, "highest_NQR_line_MHz": 9.97}, "Se1": {"Vzz_1e21_V_per_m2": -53.7, "asymmetry": 0.01}, "Se2": {"Vzz_1e21_V_per_m2": 34.5, "asymmetry": 0.03}, "Se3": {"Vzz_1e21_V_per_m2": 52.0, "asymmetry": 0.12}, "Se4": {"Vzz_1e21_V_per_m2": -45.2, "asymmetry": 0.16}, "Se5": {"Vzz_1e21_V_per_m2": -6.7, "asymmetry": 0.27}, "Se6": {"Vzz_1e21_V_per_m2": -11.1, "asymmetry": 0.16}}}, "ground_state": {"method": "r²SCAN+rVV10", "program": "dft", "energy_above_hull_meV_per_atom": 73, "magnetic_order": "none"}, "notes_on_the_results": {"notes": ["The remaining notes are on the crystal's structure and ground state.", "At its size, the gap in r²SCAN+rVV10 is typically 20 to 40% too narrow, by our tests, and can be under half the real one."]}, "run_times": {"this_property": ["r²SCAN+rVV10 single point with electric field gradients (16 atoms, 108 k-points): 17 s on 16 vCPUs (AMD EPYC)."]}}